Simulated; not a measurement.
{"property": "core-level binding energies and their shifts (XPS)", "surface": "bare C54-TiSi₂(001)", "species": "Hacac (acetylacetone (enol)), adsorbed whole. 2 of its O are each bonded to 1 Ti of the surface; 1 of its C is bonded to 1 Si of the surface.", "structure_from": "r²SCAN+rVV10 in our DFT code relaxed it, after a search with a learned potential. It's the lowest structure found in which the adsorbate stays whole, and its reactions, which may lead lower, weren't searched for. In that functional it lies at -2.44 eV from the clean slab and the free adsorbate.", "series": ["Core levels after adsorption of the β-diketones on bare C54-TiSi₂(001), changing the end groups", "Core levels after adsorption of Hacac on bare silicides and aluminides, changing the compound"], "slab": "The slab was cut from the bulk crystal, with 4 atomic layers. The lowest 2 are held at the bulk's places. Here its cell has 32 Ti, 64 Si, 5 C, 2 O and 8 H in all, on 1.57 nm², which makes 0.64 of the added species per nm². This four-layer slab takes a slight (2×1) distortion, which is calculated and not a measured one. The clean face is metastable, as a rearranged form of a slab of 96 atoms lies about 1.1 eV lower in r²SCAN+rVV10.", "definition": "A binding energy is the energy that takes one electron out of that atom's core shell, with the other electrons relaxed and the nuclei held, as in the main line of an X-ray photoelectron spectrum (XPS). It counts from the Fermi level. For a shift from a gas, the clean face's work function is added. A shift is this line less the other, so that a positive one is a higher binding energy. Its initial-state part is the change in the depth of the shell's Kohn–Sham level without a hole, and its final-state part is the rest, which is negative where the hole is better screened. Satellites, multiplets and vibrations are left out.", "method": "Plane-wave PAW DFT in VASP 6.6.1, in r²SCAN, RPBE and PBEsol, all on that one structure, with a cutoff of 450 eV, real-space projectors, Gaussian smearing of 0.15 eV, a Γ-centred 3×3 mesh, and the Coulomb kernel cut off across the vacuum. The PAW files are Ti_sv, Si_GW, C, O and H. Each energy is the difference of two self-consistent total energies, with and without the hole (ΔSCF). The hole is spherical and has no spin, and the rest of the core is frozen. The runs have no spin. The electron goes to the Fermi level. Our own classical correction, for a charge and its mirror image with the calculated dipole, takes out the repulsion of the hole's periodic images. Charges are Bader's, from critic2, and count the hole's own. They're only a rough guide to a shift, since a hole makes its atom's basin swell, and the border between two atoms of one element moves easily. So a species' gain of Bader electrons overstates what the hole draws from the slab, most of all where its atom is bonded to the surface. A bond here is a distance within about 0.4 Å of the sum of two covalent radii.", "scale": "The calculation gives only differences, so each functional is made to match one measured line of each element, which no shift depends on: O 1s at 539.9 eV in H2O gas (as given by Ozaki et al., 2016); C 1s at 290.84 eV in CH4 gas (as given by Wang and Chong, 2025); Ti 2p3/2 at 453.8 eV from the Fermi level in titanium (as given by the X-Ray Data Booklet); Si 2p3/2 at 107.1 eV in SiH4 gas (our estimate from the 107.3 eV that Ozaki et al., 2016 give for Si 2p, which we take for the doublet's centre).", "known_errors": "Our lab check was on faces of metals, clean and with atoms or small molecules. r²SCAN missed 19 measured shifts of the substrate's own top atoms by 0.07 eV on average, or 20% of their mean size (RPBE by 0.06 eV and PBEsol by 0.06 eV), and by 0.1 at most, and had the right sign in 15 of the 15 of 0.2 eV or more. It missed 34 binding energies by 0.20 eV on average, or 0.05% (RPBE by 0.26 eV and PBEsol by 0.27 eV), and by 0.7 at most. In a change of those from one species or surface to another it missed by 0.29 eV, or 23% of the changes' mean size. That met our own marks. It had no case like this one, with such a species on this sort of substrate, so these values' errors may be larger. The scale of Ti is set in a metallic crystal, and carries over to other materials less well. On such scales r²SCAN's binding energies of gases were off from measurements by -0.1 to +0.1 eV for Sn, -1.2 to -0.3 eV for Ti, -1.1 to -0.3 eV for Cr, +0.3 to +0.4 eV for Fe and +0.2 to +0.9 eV for Co (at most 0.3%), and no other element was tested. A distance between such a line and another element's has that error too, and shifts between like compounds should be surer. On the molecules by which we chose the PAW files, r²SCAN's shifts differed on average from those of all-electron PySCF, whose whole core relaxes, by 0.03 eV for O (2%; 8 molecules; 0.05 eV in the final-state part alone), 0.05 eV for C (1%; 10 molecules; 0.03 eV in the final-state part alone), 0.09 eV for Ti (3%; 3 molecules; 0.10 eV in the final-state part alone) and 0.18 eV for Si (7%; 6 molecules; 0.11 eV in the final-state part alone). In tests on Al, Cu or Ru, a line moved by 0.02 eV on average and 0.07 at most with the holes twice as far apart, at the same coverage (6 holes, in PBEsol); by 0.01 eV on average and 0.02 at most with a finer k-mesh (6 holes, in PBEsol); by 0.04 eV on average and 0.14 at most with a cutoff of 600 eV and exact projectors (6 holes, in r²SCAN). At the top of a tall species the holes' distance moved one by 0.11 eV. No thicker slab of a metal was tested. No shift of a surface species from a free molecule was checked against measurements, and such a one also has the error of the face's vacuum level. The lines are for this coverage, and include the field of the species in the other cells. In three PBEsol tests outside metals, a quarter of the coverage moved a line by 0.14 to 0.37 eV, or 14 to 27% of the species' change to the vacuum level. A line also depends on its structure: bonds 0.02 Å shorter moved one molecule's Hf 4f by 0.22 eV.", "substrate": {"about": "Its own lines are of a hole in a supercell of 108 atoms of the bulk crystal, at the slab's calculated lattice. The scales' crystals have lattices of their own, so even a pure metal's line can differ a little from the one that sets its scale.", "binding_energy_eV": {"Ti 2p3/2": {"r²SCAN": 453.35, "RPBE": 453.39, "PBEsol": 453.36}, "Si 2p3/2": {"r²SCAN": 98.97, "RPBE": 99.08, "PBEsol": 99.16}}, "clean_face's_work_function_eV": {"r²SCAN": 3.76, "RPBE": 3.66, "PBEsol": 3.84}, "work_function_with_the_species_in_r²SCAN_eV": 3.37}, "lines": [{"line": "O 1s", "atom": "O1", "which_is": "O in Hacac, bonded to C, and to Ti of the surface", "atoms_like_it_with_itself": 1, "bond_lengths_ang": {"C": [1.32], "surface Ti": [1.87]}, "height_over_the_clean_face's_outermost_heavy_atom_ang": 2.0, "binding_energy_eV": {"r²SCAN": 531.45, "RPBE": 531.38, "PBEsol": 531.57}, "shifts": [{"from": "free Hacac's O bonded to C", "eV": {"r²SCAN": -2.0, "RPBE": -2.08, "PBEsol": -1.92}, "initial-state_part_in_r²SCAN_eV": 0.59, "final-state_part_in_r²SCAN_eV": -2.59}], "in_r²SCAN": {"bader_charge_without_and_with_the_hole_e": [-1.24, -0.76], "species'_gain_of_bader_electrons_with_the_hole": 0.43, "correction_for_the_hole's_images_already_included_eV": -0.02}}, {"line": "C 1s", "atom": "C2", "which_is": "C in Hacac, bonded to 2 C and O, and to Si of the surface", "atoms_like_it_with_itself": 1, "bond_lengths_ang": {"C": [1.49, 1.52], "O": [1.54], "surface Si": [2.0]}, "height_over_the_clean_face's_outermost_heavy_atom_ang": 2.1, "binding_energy_eV": {"r²SCAN": 286.11, "RPBE": 286.03, "PBEsol": 286.17}, "shifts": [{"from": "free Hacac's C bonded to O and 2 C (the one at 292.87 eV in r²SCAN, 1.31, 1.38 and 1.49 Å from its heavy neighbours)", "eV": {"r²SCAN": -3.0, "RPBE": -2.95, "PBEsol": -2.85}, "initial-state_part_in_r²SCAN_eV": -0.41, "final-state_part_in_r²SCAN_eV": -2.59}], "in_r²SCAN": {"bader_charge_without_and_with_the_hole_e": [-0.16, -0.82], "species'_gain_of_bader_electrons_with_the_hole": 0.53, "correction_for_the_hole's_images_already_included_eV": -0.02}}, {"line": "O 1s", "atom": "O3", "which_is": "O in Hacac, bonded to H and C, and to Ti of the surface", "atoms_like_it_with_itself": 1, "bond_lengths_ang": {"H": [0.97], "C": [1.54], "surface Ti": [2.15]}, "height_over_the_clean_face's_outermost_heavy_atom_ang": 2.0, "binding_energy_eV": {"r²SCAN": 533.28, "RPBE": 533.19, "PBEsol": 533.29}, "shifts": [{"from": "free Hacac's O bonded to H and C", "eV": {"r²SCAN": -1.65, "RPBE": -1.72, "PBEsol": -1.59}, "initial-state_part_in_r²SCAN_eV": 0.88, "final-state_part_in_r²SCAN_eV": -2.53}], "in_r²SCAN": {"bader_charge_without_and_with_the_hole_e": [-1.17, -0.78], "species'_gain_of_bader_electrons_with_the_hole": 0.48, "correction_for_the_hole's_images_already_included_eV": -0.01}}, {"line": "C 1s", "atom": "C4", "which_is": "C in Hacac, bonded to O and 2 C", "atoms_like_it_with_itself": 1, "bond_lengths_ang": {"O": [1.32], "C": [1.35, 1.5]}, "height_over_the_clean_face's_outermost_heavy_atom_ang": 3.0, "binding_energy_eV": {"r²SCAN": 286.22, "RPBE": 286.04, "PBEsol": 286.18}, "shifts": [{"from": "free Hacac's C bonded to O and 2 C (the one at 292.87 eV in r²SCAN, 1.25, 1.43 and 1.50 Å from its heavy neighbours)", "eV": {"r²SCAN": -2.89, "RPBE": -2.92, "PBEsol": -2.82}, "initial-state_part_in_r²SCAN_eV": -0.25, "final-state_part_in_r²SCAN_eV": -2.64}], "in_r²SCAN": {"bader_charge_without_and_with_the_hole_e": [0.5, -0.51], "species'_gain_of_bader_electrons_with_the_hole": 0.73, "correction_for_the_hole's_images_already_included_eV": -0.02}}, {"line": "C 1s", "atom": "C5", "which_is": "C in Hacac, bonded to 3 H and C", "atoms_like_it_with_itself": 1, "bond_lengths_ang": {"H": [1.09, 1.09, 1.09], "C": [1.5]}, "height_over_the_clean_face's_outermost_heavy_atom_ang": 4.1, "doubt": "With a hole in every cell the work function is under 2 eV, so the species probably draws too many electrons. In one such test, putting the holes twice as far apart cut those by 30%, and the line by 0.11 eV. The hole draws much of an electron from the slab, although it lies over 4 Å above the surface. That state may be weak in a spectrum, whose main line would then lie higher.", "binding_energy_eV": {"r²SCAN": 285.72, "RPBE": 285.71, "PBEsol": 285.68}, "shifts": [{"from": "free Hacac's C bonded to 3 H and C (the one at 290.88 eV in r²SCAN, 1.50 Å from its heavy neighbour)", "eV": {"r²SCAN": -1.4, "RPBE": -1.43, "PBEsol": -1.36}, "initial-state_part_in_r²SCAN_eV": 0.16, "final-state_part_in_r²SCAN_eV": -1.56}], "in_r²SCAN": {"bader_charge_without_and_with_the_hole_e": [0.01, -1.12], "species'_gain_of_bader_electrons_with_the_hole": 0.41, "correction_for_the_hole's_images_already_included_eV": -0.14}}, {"line": "C 1s", "atom": "C6", "which_is": "C in Hacac, bonded to 3 H and C", "atoms_like_it_with_itself": 1, "bond_lengths_ang": {"H": [1.09, 1.1, 1.1], "C": [1.52]}, "height_over_the_clean_face's_outermost_heavy_atom_ang": 2.6, "binding_energy_eV": {"r²SCAN": 285.24, "RPBE": 285.2, "PBEsol": 285.19}, "shifts": [{"from": "free Hacac's C bonded to 3 H and C (the one at 291.21 eV in r²SCAN, 1.49 Å from its heavy neighbour)", "eV": {"r²SCAN": -2.21, "RPBE": -2.26, "PBEsol": -2.17}, "initial-state_part_in_r²SCAN_eV": 0.28, "final-state_part_in_r²SCAN_eV": -2.49}], "in_r²SCAN": {"bader_charge_without_and_with_the_hole_e": [-0.01, -1.14], "species'_gain_of_bader_electrons_with_the_hole": 0.43, "correction_for_the_hole's_images_already_included_eV": -0.03}}, {"line": "C 1s", "atom": "C7", "which_is": "C in Hacac, bonded to H and 2 C", "atoms_like_it_with_itself": 1, "bond_lengths_ang": {"H": [1.09], "C": [1.35, 1.49]}, "height_over_the_clean_face's_outermost_heavy_atom_ang": 3.1, "binding_energy_eV": {"r²SCAN": 284.23, "RPBE": 284.17, "PBEsol": 284.29}, "shifts": [{"from": "free Hacac's C bonded to H and 2 C", "eV": {"r²SCAN": -2.15, "RPBE": -2.22, "PBEsol": -2.1}, "initial-state_part_in_r²SCAN_eV": 0.2, "final-state_part_in_r²SCAN_eV": -2.35}], "in_r²SCAN": {"bader_charge_without_and_with_the_hole_e": [0.04, -1.25], "species'_gain_of_bader_electrons_with_the_hole": 0.54, "correction_for_the_hole's_images_already_included_eV": -0.04}}, {"line": "Ti 2p3/2", "atom": "Ti8", "which_is": "surface Ti bonded to 8 Si, and to O of the species", "atoms_like_it_with_itself": 2, "bond_lengths_ang": {"Si": "2.59 to 2.87", "species O": [2.15]}, "height_over_the_clean_face's_outermost_heavy_atom_ang": 0.0, "binding_energy_eV": {"r²SCAN": 454.06, "RPBE": 454.04, "PBEsol": 454.01}, "shifts": [{"from": "the substrate's own line", "eV": {"r²SCAN": 0.71, "RPBE": 0.65, "PBEsol": 0.65}, "initial-state_part_in_r²SCAN_eV": 1.04, "final-state_part_in_r²SCAN_eV": -0.33}], "in_r²SCAN": {"bader_charge_without_and_with_the_hole_e": [1.33, 0.94], "range_of_the_like_atoms'_initial-state_shifts_from_this_one_eV": [0.0, 0.09], "correction_for_the_hole's_images_already_included_eV": 0.0}}, {"line": "Si 2p3/2", "atom": "Si9", "which_is": "surface Si bonded to 3 Si and 4 Ti, and to C of the species", "atoms_like_it_with_itself": 1, "bond_lengths_ang": {"Si": [2.54, 2.59, 2.61], "Ti": [2.62, 2.72, 2.86, 2.87], "species C": [2.0]}, "height_over_the_clean_face's_outermost_heavy_atom_ang": 0.2, "binding_energy_eV": {"r²SCAN": 99.4, "RPBE": 99.49, "PBEsol": 99.57}, "shifts": [{"from": "the substrate's own line", "eV": {"r²SCAN": 0.43, "RPBE": 0.41, "PBEsol": 0.41}, "initial-state_part_in_r²SCAN_eV": 0.4, "final-state_part_in_r²SCAN_eV": 0.03}], "in_r²SCAN": {"bader_charge_without_and_with_the_hole_e": [0.17, -0.54], "correction_for_the_hole's_images_already_included_eV": 0.0}}], "agreement_of_the_functionals": {"shifts_whose_sign_they_agree_on": 9, "shifts_whose_sign_they_disagree_on": 0, "their_mean_span": "0.10 eV, or 6% of the shifts' mean size"}, "clean_face's_top_atoms'_binding_energies_in_r²SCAN_eV": ["Si bonded to 2 Si and 4 Ti, 0.1 Å deep: 99.04", "Ti bonded to 8 Si, 0.1 Å deep: 453.74", "Ti bonded to 10 Si, 2.2 Å deep: 453.35", "Ti bonded to 10 Si, 2.1 Å deep: 453.68", "Si bonded to 2 Si and 5 Ti, 2.2 Å deep: 99.11"], "structure": {"about": "In Å, with z along the outward normal. The atoms with lines are numbered, and the rest of the species and the slab's nearest atoms follow.", "cell_ang": [[12.547, 0.0, 0.0], [-1.763, 12.492, 0.0], [0.0, 0.0, 22.0]], "atoms": ["O1 0.00 0.00 0.00", "C2 0.84 -2.91 0.13", "O3 -0.01 -4.19 0.04", "C4 -0.22 -0.76 1.05", "C5 -0.90 -0.05 2.18", "C6 2.20 -3.33 0.66", "C7 0.15 -2.06 1.13", "Ti8 -0.78 -4.65 -1.92", "Si9 0.92 -2.33 -1.78", "H -1.86 0.34 1.82", "H -0.30 0.81 2.49", "H -1.07 -0.70 3.03", "H -0.02 -2.55 2.09", "H 2.68 -4.10 0.03", "H 2.84 -2.44 0.71", "H 2.15 -3.76 1.66", "H -0.73 -4.08 0.68", "Ti 0.03 0.14 -1.86", "Ti 3.67 -3.08 -2.02", "Si -1.60 -2.15 -2.07", "Si -0.35 -5.95 -4.11", "Si 2.82 -0.59 -2.04", "Si 0.53 -1.21 -4.11", "Si 1.95 -5.37 -2.13", "Si -1.30 -3.35 -4.14", "Si -2.61 -6.59 -1.96", "Ti 1.40 -3.81 -4.01", "Si -3.49 -4.19 -1.97", "Si 0.05 -7.30 -1.98", "Si 4.49 -5.54 -2.04", "Ti -3.09 -5.40 -4.18", "Si 3.17 -1.76 -4.15", "Si -2.73 0.77 -2.06", "Si -0.85 2.78 -1.99", "Si 1.80 2.25 -2.06"]}, "run_times": ["the ground state of a slab in VASP, in PBEsol and then RPBE and then r²SCAN (111 atoms): 4,274 s on 16 vCPUs (AMD EPYC).", "a core hole of a slab in VASP, in PBEsol and then RPBE and then r²SCAN, 9 runs (111 atoms): 2,435 to 4,497 s each on 16 vCPUs (AMD EPYC, Intel Xeon)."]}